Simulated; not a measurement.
{"material": "amorphous Co₅₉Y₂₅B₁₆", "nominal_atomic_percent": {"B": 16.0, "Co": 59.0, "Y": 25.0}, "how_its_cells_were_made": "The learned potential PET-OMat-S 1.0 cooled 4 melts of about 100 atoms (starting temperature 3100 to 3500 K) at 86 to 96 K/ps, with its pressure corrected to DFT's, to 45% of their starting temperature, and then to 300 K in a few ps. VASP, in r²SCAN at one k-point, with collinear spin from a ferromagnetic start, then relaxed each glass's atoms and volume at 0 K. So fast a quench leaves more disorder than a real glass has, and the composition may really crystallise or unmix.", "cell": "Number 3 of 4. One cell's values scatter about the glass's.", "atoms_in_the_cell": {"B": 16, "Co": 59, "Y": 25}, "structure": {"method": "A learned potential's quench, relaxed in r²SCAN by VASP.", "cubic_cell_side_angstrom": 11.345, "positions_angstrom": {"B": [[5.51, 1.28, 8.64], [8.68, 2.06, 6.55], [10.01, 9.87, 6.07], [5.27, 11.34, 5.67], [2.19, 5.43, 6.02], [0.9, 1.84, 8.89], [8.51, 10.25, 9.79], [6.79, 10.31, 1.98], [6.97, 7.35, 7.95], [4.31, 3.02, 10.88], [10.94, 4.2, 10.92], [3.95, 1.99, 2.86], [3.35, 5.0, 2.99], [8.85, 0.47, 8.77], [1.92, 4.82, 4.3], [7.76, 10.61, 8.14]], "Co": [[2.36, 2.87, 10.03], [8.58, 6.59, 2.03], [9.77, 0.48, 10.48], [6.91, 0.28, 9.9], [3.09, 6.46, 4.41], [0.54, 6.0, 7.62], [7.41, 1.64, 7.92], [4.95, 7.3, 5.42], [3.98, 4.83, 9.88], [1.06, 3.75, 0.84], [9.93, 9.39, 1.77], [0.54, 6.12, 5.22], [6.94, 9.02, 8.92], [5.87, 10.37, 0.2], [10.24, 1.89, 8.03], [5.8, 10.91, 7.67], [5.07, 8.14, 7.55], [3.07, 6.79, 9.12], [8.06, 4.33, 2.04], [7.88, 8.8, 2.78], [8.31, 10.78, 0.67], [1.48, 5.31, 10.32], [9.07, 0.03, 6.8], [4.32, 0.98, 10.33], [0.03, 2.09, 10.64], [11.02, 8.15, 5.95], [3.28, 4.42, 0.85], [4.07, 2.86, 8.33], [10.23, 9.47, 10.73], [11.24, 11.27, 5.31], [5.32, 1.38, 4.14], [0.89, 7.65, 9.31], [5.95, 2.71, 9.9], [9.99, 1.98, 5.18], [1.33, 9.47, 10.64], [9.1, 5.21, 0.15], [10.29, 5.67, 9.54], [4.1, 8.69, 3.79], [7.13, 0.79, 5.7], [0.3, 3.79, 8.95], [3.27, 2.1, 0.98], [5.35, 8.87, 1.89], [6.93, 6.39, 6.24], [4.46, 9.62, 5.87], [4.83, 3.72, 2.6], [1.17, 1.48, 1.52], [3.9, 6.1, 7.05], [7.9, 6.16, 9.38], [2.23, 3.16, 3.04], [1.6, 5.63, 2.4], [0.09, 10.91, 2.88], [2.44, 4.57, 8.03], [5.7, 10.51, 3.71], [0.41, 1.64, 3.7], [5.24, 1.8, 6.65], [1.9, 0.52, 10.5], [0.12, 10.99, 0.58], [5.46, 6.78, 9.41], [10.14, 9.34, 4.11]], "Y": [[0.03, 10.74, 8.37], [9.48, 8.11, 8.23], [5.95, 6.31, 3.17], [2.24, 8.3, 6.72], [3.35, 7.11, 0.74], [10.79, 4.37, 3.26], [2.72, 0.2, 4.51], [7.57, 8.14, 0.03], [8.56, 0.1, 3.61], [9.08, 6.8, 4.61], [6.19, 1.62, 1.24], [9.53, 4.6, 7.04], [1.0, 2.92, 6.23], [3.3, 10.75, 1.43], [6.17, 4.49, 7.92], [1.22, 8.24, 3.41], [4.15, 9.44, 9.74], [9.82, 2.05, 1.45], [8.66, 3.01, 9.94], [11.12, 6.95, 0.54], [6.21, 4.91, 0.15], [7.35, 3.33, 4.53], [7.26, 9.26, 5.83], [4.1, 3.79, 5.23], [3.05, 0.5, 7.81]]}}, "density": {"method": "The volume that VASP's r²SCAN gave after the learned potential's quench.", "known_error": "Against 31 measured amorphous metals it was 3% high on average, and its root-mean-square error in a change was 9%.", "g_per_cm3": 6.68}}